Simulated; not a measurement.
{"formula": "Ag2S", "space_group": "Cmcm", "property": "relaxed structure and formation energy", "method": {"name": "r²SCAN", "program": "dft", "known_error": "On compounds other than oxides and halides in our tests, it missed measured formation enthalpies by 0.06 eV per atom and volumes by 1.6% on average. Its competing phases and elements may have used any of our builds. Put on one zero, their energies agreed within 0.13 meV per atom in nine of ten, but about one magnetic run in fifty ended in another state."}, "notes": ["The hull is built from a list of measured and predicted phases of these elements, in the same method. Most of those were relaxed by a learned potential and then loosely by DFT, which in a few left the potential's cell as it was.", "In our tests the cohesive energies of 22 transition metals missed by 0.4 eV per atom on average, and a compound carries its elements' errors in proportion.", "A label such as Ag1 counts that element's sites, in the structure's order.", "The formation energy is relative to fcc Ag and orthorhombic S₈.", "r²SCAN puts Cu's and Ag's filled d levels too high, so such a compound's gap is typically 0.6 to 1.1 eV too narrow, and can close."], "caution": "Some of these results are doubtful; see the notes after them.", "structure": {"cell": {"a": 4.76, "b": 6.962, "c": 7.381}, "sites": [["Ag", "4a", 0, 0, 0], ["Ag", "4c", 0, 0.387, 0.25], ["S", "4c", 0, 0.7751, 0.25]], "relaxed_in": "r²SCAN", "before_relaxation": {"source": "a calculated one from the Materials Project", "space_group": "Cmcm", "cell": {"a": 4.723, "b": 7.023, "c": 7.434}, "sites": [["Ag", "4a", 0, 0, 0], ["Ag", "4c", 0, 0.3964, 0.25], ["S", "4c", 0, 0.781, 0.25]]}}, "values": {"formation_energy_eV_per_atom": -0.125, "energy_above_hull_meV_per_atom": 0, "cohesive_energy_eV_per_atom": 3.02, "band_gap_eV": 1.49, "gap_is_direct": false, "least_direct_gap_eV": 1.61, "density_g_per_cm3": 6.73, "volume_Å3_per_atom": 20.38, "magnetic_order": "none", "dimensions_of_bonding": 3, "is_polar": false, "nearest_neighbours_Å": {"Ag–S": 2.42}, "neighbours": {"Ag1": "2 S at 2.42 Å (180° apart) and 4 Ag at 3.11 Å", "Ag2": "3 S (2 at 2.50 and 1 at 2.70 Å) and 4 Ag at 3.11 Å [distorted AgS₃ trigonal plane]", "S": "5 Ag (2 at 2.42, 2 at 2.50 and 1 at 2.70 Å)"}, "lowest_mixture_of_other_formulas": [{"formula": "Ag7S4", "space_group": "Pnma", "share_of_atoms": 0.917, "formation_energy_eV_per_atom": -0.086, "structure_is_by_analogy": true}, {"formula": "Ag", "share_of_atoms": 0.083}], "energy_above_that_mixture_meV_per_atom": -46}, "measured": ["Measured on Ag2S (P21/c): band gap 1.0 eV (300 K).", "Measured on Ag2S (P21/c): band gap 1.0 eV (diffuse reflectance spectroscopy).", "Measured on Ag2S (α, acanthite, P21/c): band gap 0.9 eV (300 K, direct).", "Measured on Ag2S (α, monoclinic): band gap 1.0 eV (298 K, approximate value).", "Measured on Ag2S (P21/c): cohesive energy 3.03 eV per atom (heats of formation).", "Measured on Ag2S (acanthite, P21/c): density 7.22 g/cm³.", "Measured on Ag2S (β, acanthite, P21/c): density 7.326 g/cm³.", "Measured on Ag2S (acanthite, P21/c): density 7.2 g/cm³ (printed as specific gravity).", "Measured on Ag2S (P21/c): formation enthalpy -32.6 kJ/mol, or -0.113 eV/atom.", "Measured on Ag2S (acanthite, P21/c): formation enthalpy -32 kJ/mol (298.15 K).", "Measured on Ag2S (P21/c): formation enthalpy -32 kJ/mol (298 K, thermochemical tables).", "Measured on Ag2S (P21/c): volume 18.93 Å³/atom (diffraction).", "Measured on Ag2S (P21/c): volume 17.97 Å³/atom (diffraction).", "Measured on Ag2S (P21/c): volume 18.90 Å³/atom (diffraction)."], "notes_on_the_results": {"notes": ["DFT reaches this structure both by itself and after a learned potential has taken the relaxation's first steps. No distortion of lower symmetry was looked for, except any that an order of spins or orbitals brings, so the crystal may be unstable against one.", "Through its 2 S, Ag1 shares corners with 8 Ag (Ag–S–Ag 78 to 130°). Through its 3 S, Ag2 shares corners with 12 Ag (Ag–S–Ag 78 to 144°).", "Only estimates put some other structures of this formula higher, so one may still be lower. They rest partly on a stored DFT result in the DFT code's r²SCAN+rVV10, shifted by a fit to the scale of the DFT code's r²SCAN, and partly on a structure that a learned potential relaxed, and DFT didn't.", "No moments survive from a start with parallel spins.", "The band gap is indirect, from the zone-boundary point k = (0.5, 0.5, 0) to a point near k = (0, 0.09, 0). The least direct gap lies at a point near k = (0, 0.07, 0). Here k is in the reciprocal axes of the conventional cell."]}, "run_times": {"relaxation_and_ground_state": ["The learned potential PET-MAD, first guess at the structure, which DFT may not use (6 atoms): 13 s on 4 vCPUs (AMD EPYC).", "r²SCAN single point, 3 runs (6 atoms): from 7 s (96 k-points, spin-polarised) to 9 s (405 k-points) on 4 vCPUs (AMD EPYC), summing to 24 s.", "r²SCAN relaxation, 2 runs (6 atoms): 7 s (48 k-points, 3 steps) and 13 s (96 k-points, 10 steps) on 4 vCPUs (AMD EPYC).", "r²SCAN single point with band energies, 4 runs (6 atoms, 96 k-points): from 5 s (bands at 10 k-points) to 11 s (bands at 110 k-points) on 4 vCPUs (AMD EPYC), summing to 27 s.", "Together these used 5.6 vCPU-minutes."]}}